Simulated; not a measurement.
{"formula": "CuInW2O8", "space_group": "C2/c", "property": "point defect", "of": {"defect": "O vacancy", "site": ["O", "8f", 0.1292, 0.3178, 0.1024]}, "method": {"name": "r²SCAN supercell at one k-point, searched from several starting structures in PBEsol, corrected for its size, and set against HSE06's band edges", "program": "VASP 6.6.1, with our DFT code for the band edges and the permittivity, and pydefect 0.10.1 for the correction", "known_error": "Seven anion vacancies' levels were 0.6 eV from measured ones on average; formation energies were 0.5 eV off for Schottky and Frenkel pairs, nearly all in halides, and a like calculation of neutral oxygen vacancies was 0.8 eV off."}, "notes": ["O₂ is taken as no richer than at 1000 K and 1 bar, and all else is at 0 K.", "The remaining notes are on the crystal's structure and ground state.", "r²SCAN puts Cu's and Ag's filled d levels too high, so such a compound's gap is typically 0.8 to 1.5 eV too narrow, and can close."], "caution": "Some of these results are doubtful; see the notes after them.", "structure": {"cell": {"a": 9.583, "b": 11.667, "c": 4.97, "beta": 91.46}, "sites": [["Cu", "4e", 0, 0.1554, 0.25], ["In", "4e", 0, 0.6619, 0.25], ["W", "8f", 0.2412, 0.0883, 0.7474], ["O", "8f", 0.1187, 0.1877, 0.5963], ["O", "8f", 0.1292, 0.3178, 0.1024], ["O", "8f", 0.1454, 0.4474, 0.5618], ["O", "8f", 0.1419, 0.0502, 0.0563]], "relaxed_in": "r²SCAN", "starting_structure": "a measured one from the Crystallography Open Database"}, "values": {"host_band_gap_eV": 1.68, "stable_charges": [2, 0], "further_charges_may_be_stable": true, "transition_levels": [{"charges": "+2/0", "above_valence_band_eV": 0.48, "below_conduction_band_eV": 1.2}], "formation_energy_with_fermi_level_at_valence_band_top_eV": {"+2": 2.0, "+1": 2.59, "0": 2.96}, "formation_energy_with_fermi_level_in_mid_gap_eV": 2.96, "growth_for_these_energies": {"favours_the_defect": "most", "chemical_potentials_from_elements_at_0_K_eV": {"O": -1.74}, "in_equilibrium_with": ["elemental Cu", "solid WO₃ from the Materials Project", "solid In₂WO₆ (structure by analogy)"]}, "opposite_growth": {"chemical_potentials_from_elements_at_0_K_eV": {"O": -1.35}, "in_equilibrium_with": ["solid CuO from the Materials Project", "solid WO₃ from the Materials Project", "solid In₂WO₆ (structure by analogy)"], "adds_to_formation_energy_eV": 0.39}, "capture_of_a_carrier": {"charge_before": 2, "captures": "electron", "zero_phonon_line_eV": 1.09, "relaxation_energy_eV": 0.62, "mean_phonon_energy_meV": 37, "huang_rhys_factor": null, "classical_barrier_to_nonradiative_capture_eV": 0.09, "emission_peak_if_radiative_eV": 0.47, "emission_width_at_300_K_eV": 0.45}}, "ground_state": {"method": "r²SCAN", "program": "our DFT code", "energy_above_hull_meV_per_atom": 0, "magnetic_order": "none"}, "notes_on_the_results": {"notes": ["Charges from +2 to 0 were calculated, in a supercell of 96 atoms whose images lie 9.9 Å apart. There, at one mean-value k-point, away from Γ, VASP relaxed nine defect structures with PBEsol, and then, with r²SCAN, the best at each charge that the defect held. A relaxation stops, often at its first step in the second functional, once it is predicted to gain under 4 meV more in the first or 8 meV in the second, and that gain is counted. One that runs out of steps may have up to 50 meV left. The size correction (after Kumagai and Oba) uses a static permittivity of 14 to 22 by axis. Of three sites it is on the one that is lowest at a charge of +2, by 0.15 and 0.22 eV in PBEsol. Its other charges were started only there, and on another site its levels may differ. Of the four sites that O has, only three were calculated.", "Aligned by the mean electrostatic potential, HSE06's valence-band top lies 0.67 eV below r²SCAN's, and its conduction-band bottom 0.21 eV above r²SCAN's, whose gap is 0.80 eV with the supercell's settings. These values leave out spin–orbit coupling, which hardly changes the ground state's gap. Unless it is said below, a deep level stays put while those edges move, so its depth changes by that edge's shift.", "The level (+2/0) takes more than one electron at once (negative U), and there the charge +1 lies 0.12 eV higher.", "At a charge of +2, its nearest W (at first 1.80 Å away) moves about 0.5 Å outwards, and its nearest In (at first 2.13 Å away) moves about 0.1 Å outwards. At a charge of 0, its nearest W (at first 1.80 Å away) moves about 0.2 Å outwards, and its nearest In (at first 2.13 Å away) moves about 0.8 Å inwards.", "At a charge of +2 the defect can capture an electron from the conduction-band bottom, which frees 1.09 eV. The atoms then move, by 6.8 amu^½ Å in mass-weighted distance, and give 0.62 eV to phonons, so the emission peaks at 0.47 eV. Of that relaxation, 0.12 eV is the correction for the cell's size, mostly for the ions' polarisation beyond it. The motion and its forces are only those within the cell. By the forces that set off that motion, the phonons' mean energy is 37 meV, and so the Huang–Rhys factor is 17. That makes the band 0.36 eV wide at half its height in the cold, and 0.45 eV at 300 K. The two states' parabolas cross 0.09 eV up, which is the classical barrier to capture without light. Any error in HSE06's gap passes into these energies. This capture is at the level (+2/+1), 0.60 eV above the valence-band top and 1.09 eV below the conduction-band bottom. That isn't among the levels above, since the state at a charge of +1 misses being stable by 0.12 eV where it comes nearest. In that state, with one unpaired electron and 53% of the atoms' spin on one W, one Cu and one In, its nearest W (at first 1.80 Å away) moves about 0.3 Å outwards, and its nearest In (at first 2.13 Å away) moves about 0.3 Å inwards. Stiff modes rule the phonons' mean energy, and far softer ones the atoms' motion, so that Huang–Rhys factor can't be trusted. In our tests in GaN, this method's emission peaks were 0.15 to 0.9 eV too low.", "No run was made at a negative charge, since the search stops where PBEsol shows no level of the defect's own for more electrons, so such a state isn't ruled out.", "The level (+2/0) lies inside r²SCAN's own valence band, and would leave the gap if it moved with that edge to HSE06's."]}, "run_times": {"this_property": ["Our DFT code, r²SCAN single point (24 atoms, 36 k-points): 14 s on 4 vCPUs (AMD EPYC).", "Our DFT code, HSE06 single point with band energies (24 atoms, 54 k-points, bands at 4 k-points): 4.3 min on 16 vCPUs (AMD EPYC).", "Our DFT code, r²SCAN single point with band energies (24 atoms, 90 k-points, bands at 4 k-points): 10 s on 16 vCPUs (AMD EPYC).", "Our DFT code, r²SCAN DFPT Γ-point phonons, permittivity and Born charges with their ground state (24 atoms, 80 k-points, further k-points of its own for the field's response): 4.9 min on 16 vCPUs (AMD EPYC).", "pydefect, finite-size charge corrections, 10 runs: 2 s each on 4 vCPUs (Intel Xeon), summing to 20 s.", "Its runs, timed or not, include those on the perfect crystal, and any on an element, but not those behind its hull of competing phases."]}}